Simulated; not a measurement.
{"formula": "Mg7In12Sn", "space_group": "R-3", "property": "orbital make-up of the electronic states", "method": {"name": "r²SCAN, with Löwdin's projections of the states", "program": "our DFT code", "known_error": "In our tests on 61 crystals, our DFT code and VASP agreed within 0.05 eV on a centre and 1 point on a share nine times in ten, but another choice of orbitals often changes a share by 10 to 60% of itself, and typically moves a centre by 0.1 eV, or by 0.3 for an early metal's d and 0.7 for a metal's p."}, "notes": ["Our DFT code projects the states on free atoms' orbitals, made orthogonal by Löwdin's method, and our own script averages over energy, so counts and shares are approximate.", "A shell's centre is the mean energy of the middle 80% of its filled states, over all its element's atoms, and its marks are the means around their 10% and 90% points. Its count includes its share of the bonds, so a formally empty shell has one too.", "Energies are from the Fermi level, and states are counted down to −17 eV. A shell may have gaps between its marks, so its centre is a mean and needn't be a level. Weight in a distant band can pull a mark far out, and the centre too.", "Densities of states are of both spins, and are converged to about 5%, except beside narrow peaks and in dips. Those at the Fermi level are averaged over about 0.1 eV, so beside a steep edge they take in its tail.", "The rest of the states lies in shells that aren't named, such as most elements' outer s, or in no orbital, as between the atoms. Most metals' empty p shells aren't projected on, so their neighbours' counts and shares take in part of that weight.", "These states are calculated without spin–orbit coupling, which would split In 5p and Sn 5p."], "structure": {"cell": {"a": 13.451, "c": 9.338}, "sites": [["Mg", "3a", 0, 0, 0], ["Mg", "18f", 0.0595, 0.2445, 0.4227], ["In", "18f", 0.0445, 0.2058, 0.7515], ["In", "18f", 0.0456, 0.2428, 0.0866], ["Sn", "3b", 0, 0, 0.5]], "relaxed_in": "r²SCAN", "starting_structure": "a calculated one from the Alexandria database"}, "values": {"filled_shells": {"In 5s": {"electrons_per_atom": 1.4, "centre_eV": -5.03, "lower_mark_eV": -8.4, "upper_mark_eV": -1.2}, "In 5p": {"electrons_per_atom": 2.2, "centre_eV": -3.2, "lower_mark_eV": -7.3, "upper_mark_eV": -0.6}, "Sn 5s": {"electrons_per_atom": 1.7, "centre_eV": -7.1, "lower_mark_eV": -9.3, "upper_mark_eV": -2.1}, "Sn 5p": {"electrons_per_atom": 3.2, "centre_eV": -2.92, "lower_mark_eV": -6.2, "upper_mark_eV": -0.6}}, "states_at_the_fermi_level_per_eV_per_atom": 0.42, "mean_states_per_eV_per_atom_in_ranges_from_the_fermi_level": {"−1.5 to 0 eV": 0.39, "−0.3 to 0 eV": 0.4, "0 to 0.3 eV": 0.41, "0 to 1.5 eV": 0.44}, "shares_at_the_fermi_level_percent": {"In 5p": 57, "In 5s": 20, "Sn 5p": 6, "Sn 5s": 1, "the rest": 16}, "states_at_the_fermi_level_per_eV_per_atom_of_its_element": {"In 5s": 0.14, "In 5p": 0.4, "Sn 5s": 0.08, "Sn 5p": 0.52}}, "ground_state": {"method": "r²SCAN", "program": "our DFT code", "energy_above_hull_meV_per_atom": 67, "magnetic_order": "none"}, "notes_on_the_results": {"notes": ["Within 1.5 eV of the Fermi level the density of states, per eV and atom and averaged over about 0.1 eV, is highest (0.49) at +1.20 eV. Within 1.5 eV of the Fermi level it is lowest (0.35) at −0.55 eV."]}, "run_times": {"this_property": ["Our DFT code, r²SCAN single point with density of states (20 atoms, 5×5×5 k-mesh, 9×9×9 k-mesh for the density of states): 52 s on 16 vCPUs (AMD EPYC)."]}}